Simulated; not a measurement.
{"formula": "Fe4RhAl5", "space_group": "Pmmm", "property": "electric field gradients and quadrupole couplings", "method": {"name": "r²SCAN", "program": "dft", "known_error": "In our tests on 74 crystals, none a known magnet or with a U, 83 quadrupole couplings lay typically 10% from the measured ones, but small ones can be far off, and in four salts with nearly degenerate d orbitals Fe's Mössbauer splittings were mostly 1.6 to 3 times too large."}, "notes": ["The gradients are for atoms at rest. Vzz is the tensor's principal value of largest size. A coupling is the size of eQVzz/h, for the isotope's tabulated quadrupole moment Q (Stone, IAEA, INDC(NDS)-0833, 2021). A site's number counts its element's sites in the structure's order.", "The gradients are those of the magnetic state, whose order, uneven filling of the orbitals or slight distortion can give a site a gradient or an asymmetry that the structure's symmetry forbids. Where it makes a site's atoms differ, the largest is given. An NQR line leaves out the hyperfine field of that order, which would split it.", "The remaining notes are on the crystal's structure and ground state.", "r²SCAN puts the magnetic metals Cr, Fe and Co too low in energy beside many of their compounds, so one that has been made can seem unstable, most of all where that element is among its competing phases.", "r²SCAN can give a metal moments that are too large, or that the real one lacks, and can choose the wrong order."], "caution": "Some of these results are doubtful; see the notes after them.", "structure": {"cell": {"a": 2.932, "b": 3.152, "c": 13.673}, "sites": [["Fe", "2q", 0, 0, 0.212], ["Fe", "2q", 0, 0, 0.3956], ["Rh", "1a", 0, 0, 0], ["Al", "1h", 0.5, 0.5, 0.5], ["Al", "2t", 0.5, 0.5, 0.1056], ["Al", "2t", 0.5, 0.5, 0.3022]], "relaxed_in": "r²SCAN", "starting_structure": "a calculated one from the Alexandria database"}, "values": {"sites": {"Fe1": {"Vzz_1e21_V_per_m2": -0.92, "asymmetry": 0.01}, "Fe2": {"Vzz_1e21_V_per_m2": 0.28, "asymmetry": 0.76}, "Rh": {"Vzz_1e21_V_per_m2": 5.25, "asymmetry": 0.12}, "Al1": {"Vzz_1e21_V_per_m2": 0.36, "asymmetry": 0.42, "Vzz_axis": "along a", "isotope": "27Al", "quadrupole_coupling_size_MHz": 1.26, "highest_NQR_line_MHz": 0.367}, "Al2": {"Vzz_1e21_V_per_m2": 0.31, "asymmetry": 0.01, "Vzz_axis": "along a", "isotope": "27Al", "quadrupole_coupling_size_MHz": 1.09, "highest_NQR_line_MHz": 0.326}, "Al3": {"Vzz_1e21_V_per_m2": 0.93, "asymmetry": 0.66, "Vzz_axis": "along c (towards a neighbouring Al)", "isotope": "27Al", "quadrupole_coupling_size_MHz": 3.29, "highest_NQR_line_MHz": 0.921}}}, "ground_state": {"method": "r²SCAN", "program": "dft", "energy_above_hull_meV_per_atom": 46, "magnetic_order": "antiferromagnetic"}, "notes_on_the_results": {"notes": ["By Löwdin's projections, Al1's p orbital along the axis of Vzz holds 0.82 electrons, and the two across it 0.84 each on average; Al2's p orbital along the axis of Vzz holds 0.76 electrons, and the two across it 0.78 each on average; Al3's p orbital along the axis of Vzz holds 0.79 electrons, and the two across it 0.86 each on average. These counts move charge from anions to cations, so they compare only between sites with like neighbours, and to about 0.03 electron. In our tests an imbalance of under 0.2 electron followed the gradient poorly.", "At Fe1, Fe2 and Rh, a coarser mesh of k-points may change the gradient by up to a quarter, or by 0.04 × 10²¹ V/m² where it is small.", "The remaining notes are on the crystal's structure and ground state.", "The crystal's relaxation began in space group P4/mmm with 10 atoms in the primitive cell, and didn't keep that symmetry."]}, "run_times": {"this_property": ["r²SCAN single point with electric field gradients, 2 runs (20 atoms, spin-polarised): 52 s (336 k-points) and 1.7 min (720 k-points) on 16 vCPUs (AMD EPYC).", "r²SCAN single point (20 atoms, 392 k-points, spin-polarised): 88 s on 16 vCPUs (AMD EPYC).", "Together these used 65 vCPU-minutes."]}}